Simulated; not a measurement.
{"formula": "Ra2AmB6O12", "space_group": "R-3", "property": "magnetic ground state among collinear orders", "method": {"name": "r²SCAN", "program": "dft", "known_error": "On compounds of Ce, Yb and the actinides in our tests, it told rightly whether a magnet has a net moment or is an antiferromagnet in 29 of 41, and gave moments to 30 of 43 that have no magnetic order."}, "notes": ["The moments are spins alone, and a site's is that within a sphere whose radius is about 0.4 of its atom's shortest bond.", "The values with spin–orbit coupling rest on a further run, with no atom moved and the spins started along c. All the others leave it out.", "The polarisation is averaged over about 0.1 eV.", "Nearly all the compounds of Am and Ra from which the hull is built are copies of like elements' compounds, so a missing competing phase is likelier than usual.", "A partly filled 5f shell has several states in r²SCAN, and a calculation can end in one that is up to 0.1 eV per atom above the lowest, with another gap and another ranking of the magnetic orders. In our tests against measurement, r²SCAN bound trivalent americium too weakly, by about 0.8 eV for each Am atom, and tetravalent by 0.4. So it can make americium divalent where it really isn't.", "The moments on americium are the spins alone, without the orbital moment. In trivalent americium, the usual kind, the orbital moment cancels the spin, so americium may really have no moment.", "r²SCAN can give a metal moments that are too large, or that the real one lacks, and can choose the wrong order."], "caution": "Some of these results are doubtful; see the notes after them.", "values": {"magnetic_order": "ferromagnetic", "kind_of_order_is_decided_in_this_method": false, "net_moment_μB_per_formula_unit": 7.0, "magnetisation_T": 0.28, "site_moments_μB": {"Am": 6.27}, "spin_polarisation_at_fermi_level_percent": 90, "with_spin_orbit": {"sizes_of_spin_moments_μB": {"Am": 6.08}, "net_spin_moment_μB_per_formula_unit": 6.83}, "without_it_on_the_same_k_points": {"sizes_of_spin_moments_μB": {"Am": 6.27}, "net_spin_moment_μB_per_formula_unit": 7.0}, "list_of_orders": [{"order": "parallel spins", "energy_meV_per_magnetic_atom": 0}, {"order": "spins opposed in 2/3 of the Am–Am pairs at 7.34 Å and 1/3 at 7.51 Å", "energy_meV_per_magnetic_atom": 0.7}, {"order": "spins opposed in 2/3 of the Am–Am pairs at 7.34 Å and 2/3 at 7.51 Å", "energy_meV_per_magnetic_atom": 0.7}, {"order": "spins opposed in none of the Am–Am pairs at 7.34 Å and all at 7.51 Å", "energy_meV_per_magnetic_atom": 0.7}]}, "structure": {"cell": {"a": 7.341, "c": 18.615}, "sites": [["Ra", "6c", 0, 0, 0.2078], ["Am", "3a", 0, 0, 0], ["B", "18f", 0.0436, 0.2125, 0.581], ["O", "18f", 0.0053, 0.7462, 0.0902], ["O", "18f", 0.0418, 0.2054, 0.4169]], "relaxed_in": "r²SCAN", "starting_structure": "a guess, made by putting other elements into another crystal's structure, with its cell estimated from like compounds, by learned potentials and a fit to DFT's volumes"}, "ground_state": {"method": "r²SCAN", "program": "dft", "energy_above_hull_meV_per_atom": 17}, "notes_on_the_results": {"notes": ["By their coarse meshes of k-points, the list's energies can be several meV off.", "The magnetic order is undecided, since the lowest states are too close to rank with confidence. One of them has opposed spins and no net moment, and the values are for another. The spins lie 7.3 Å or more apart and hardly couple, so they would be paramagnetic at all but the lowest temperatures.", "No state is clearly lower than this one, of those found from six collinear starts. The list's distances and energies, per Am, are from rougher runs with fewer k-points, on the structure relaxed from parallel spins.", "The minority spin has a gap of 5.15 eV, with the Fermi level within 0.05 eV of its upper edge. r²SCAN puts the filled 5f levels of americium too high and the empty ones too low, which can close a gap, and then makes its magnetic order and spin polarisation unreliable. Such salts are usually insulators, so the real crystal may well have a gap.", "Spin–orbit coupling takes the ground state's density of states at the Fermi level from 0.05 to 0.09 per eV per atom."]}}